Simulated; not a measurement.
{"material": "amorphous SiO₂/largely crystalline HfO₂ with an oxide layer of 50% Dy and 50% Lu", "family": "dipole layers between amorphous silica and largely crystalline hafnia", "design": {"dopant": "Lu", "codopant": "Dy", "share": 50}, "added_cations_1e14_per_cm2": {"Dy": 3.63, "Lu": 3.63}, "method": "Learned potentials made this structure. NEP89 quenched the two films, and PET-MAD relaxed them, and then, with every mass set to 25 u, melted the middle of the stack at 5000 K, held it at 3200 K for 4.5 ps, cooled it to 1400 K in 9 ps and then to 100 K, and relaxed it. r²SCAN in our DFT code at 500 eV (PAW, Γ point, dipole correction) then relaxed it for up to 12 steps, towards 0.12 eV/Å. Atoms tagged 0 stayed where the potentials put them, and those tagged 2 moved as one body. The undoped stacks' and crystalline oxides' values were calculated beforehand in our DFT code, with the same PAW files. A threshold shift is the vacuum step of a blank, which is the same stack with a layer of HfO₂, less this stack's. The learned potential is poor for open 4f shells, so it melted Y in place of Dy, and only the DFT relaxation tells the two apart. There Dy is trivalent, with its 4f electrons held in the core, so their levels are left out of the gap.", "check_against_measurements": "This method missed its check: for six elements, differences between mean shifts were 0.32 V off, where 0.25 was allowed and predicting no change gives 0.44. That supports a large change's direction, and not its size. The other quantities are unchecked. Measured with Dy alone, in other stacks: about −0.25 V from a 1 nm cap, of which an unknown share reached the interface (Van Elshocht et al., Journal of Vacuum Science and Technology B 27, 209, 2009). No measured shift was compared for Lu.", "limits": "There is no silicon channel, gate metal or fixed charge, and the layer was put at the interface by hand. The potentials have no explicit long-range electrostatics. PET-MAD's energies favour large dipoles more than r²SCAN's do, so it probably exaggerates differences between layers. The slab's free faces can set its gap. The melt's height is fixed by an assumed volume for each oxide, which the added thickness mostly repeats.", "note": "This is one small glass. Its step scatters from glass to glass by 0.6 to 1.2 V, depending on the layer, so only the mean of many is a prediction. A state's shares are as our DFT code divides it among the atoms, and another division would give other shares.", "caution": "Some of these results are doubtful; see the notes after them.", "zero_of_the_shifts": "The blank only adds HfO₂ to HfO₂, which should shift nothing, yet its vacuum step lies 0.26 ± 0.05 V from that of the stack with no layer, for an unknown cause. So the zero of these shifts is unsure by about that much, and those from the blank were mostly more negative than the measured ones.", "threshold_shift_of_all_cells_V": {"mean": -0.386, "standard_error": 0.072, "cells": 128, "mean_from_the_stack_with_no_layer": -0.121}, "r2SCAN": {"vacuum_step_hafnia_less_silica_eV": -1.431, "slab_gap_eV": 3.705, "highest_filled_state_shares": {"O": 0.93, "Si": 0.0, "Hf": 0.01, "Dy": 0.05, "Lu": 0.01}, "lowest_empty_state_shares": {"O": 0.47, "Si": 0.0, "Hf": 0.53, "Dy": 0.0, "Lu": 0.01}, "threshold_shift_V": -0.094, "largest_force_left_eV_per_angstrom": 0.26, "dopants": {"Dy": {"effective_coordination_number": 4.24, "oxygen_bond_angstrom": 2.229, "share_of_its_oxygens_on_Si": 0.61, "share_of_its_oxygens_on_Hf": 0.39}, "Lu": {"effective_coordination_number": 5.43, "oxygen_bond_angstrom": 2.201, "share_of_its_oxygens_on_Si": 0.43, "share_of_its_oxygens_on_Hf": 0.62}}, "Si_O_Si_bridges": 40, "oxygens_on_one_Si": 16, "O_O_bonds": 0}, "structure_from_the_learned_potentials": {"cell_angstrom": [10.5, 10.5, 29.0], "elements": "O Si Si O O O Si O O O O Si O Si Si O Si Si O O O Si Si O O O O O O O O O Si O O O Si Si O O O Si O O O O Si O Si O Si O O O O Si O O Si Si O O Si Si O O Si O Si O O O Hf O O Hf O O Hf O O O Hf Hf Hf O O Hf O O Hf O O Hf O O O Hf O O O O O O Hf Hf O O O O O O O O O O O Hf Hf O O O O O O Hf Hf O O Hf O O Hf Hf Hf O O O O Hf O Hf Hf Hf Dy Lu O O Lu O O Dy Lu O Dy O O Dy O O O O O Lu", "tags": "11011110011110101111101110110111100101000000001100000110011111001001000012212211222112212211122211111112211121121222122111212212221122222111122111111111111111111111", "positions_angstrom": [[1.456, 2.582, 9.587], [1.754, 8.138, 9.306], [0.545, 3.571, 8.728], [0.356, 2.474, 12.063], [10.497, 4.716, 9.746], [8.504, 3.407, 11.704], [5.933, 4.794, 14.027], [4.433, 6.752, 5.141], [5.133, 9.379, 5.637], [8.965, 9.478, 10.668], [4.87, 5.521, 9.359], [10.192, 6.154, 10.411], [8.714, 0.867, 12.547], [8.955, 9.348, 6.777], [10.368, 2.354, 15.231], [5.259, 4.156, 5.197], [3.641, 6.468, 14.734], [8.999, 9.733, 12.372], [9.092, 3.136, 14.531], [4.67, 0.045, 10.423], [7.128, 5.879, 11.715], [8.358, 6.497, 8.031], [3.241, 10.241, 11.191], [6.241, 3.776, 12.752], [3.555, 5.37, 15.947], [4.256, 7.725, 7.578], [8.744, 6.578, 9.618], [10.098, 6.013, 11.979], [6.817, 6.023, 7.954], [10.203, 2.971, 16.773], [7.288, 5.504, 14.648], [10.358, 9.253, 13.026], [5.798, 10.175, 9.309], [9.848, 2.943, 7.753], [9.446, 10.3, 7.991], [6.169, 8.626, 9.547], [4.066, 5.213, 5.575], [1.806, 2.58, 11.203], [5.896, 3.523, 7.607], [5.955, 1.586, 5.681], [10.474, 4.151, 5.464], [6.244, 3.152, 6.061], [1.408, 8.662, 7.814], [2.59, 8.597, 5.574], [10.284, 9.016, 5.852], [8.441, 7.936, 7.351], [7.17, 4.313, 11.486], [9.514, 1.458, 10.114], [6.064, 0.06, 6.295], [7.864, 3.404, 5.874], [1.165, 8.214, 6.281], [2.559, 4.74, 5.127], [1.379, 4.453, 7.63], [7.217, 0.501, 9.511], [2.608, 1.218, 11.437], [1.242, 4.994, 6.079], [0.971, 6.608, 6.11], [2.637, 6.772, 9.268], [9.358, 2.061, 11.616], [8.791, 0.163, 9.475], [1.259, 3.096, 14.788], [6.843, 3.998, 9.921], [9.262, 3.897, 6.539], [3.867, 6.323, 8.368], [2.356, 9.383, 10.1], [5.434, 0.229, 7.795], [4.122, 8.143, 5.98], [0.464, 7.52, 10.039], [6.134, 4.733, 8.668], [9.126, 5.378, 7.181], [7.634, 10.082, 6.138], [3.843, 5.244, 7.174], [2.323, 10.332, 19.69], [5.589, 7.717, 22.056], [5.588, 10.44, 21.863], [9.169, 9.935, 16.426], [9.089, 7.716, 22.055], [7.341, 5.231, 23.818], [8.831, 5.155, 19.633], [5.639, 1.664, 18.392], [9.091, 10.44, 21.863], [0.338, 2.79, 23.868], [9.089, 3.938, 23.444], [0.445, 2.176, 18.563], [9.4, 9.934, 19.846], [3.838, 5.231, 23.818], [9.087, 2.466, 22.055], [8.699, 4.849, 15.885], [3.838, 8.039, 23.87], [7.338, 2.789, 23.873], [7.321, 7.726, 18.229], [4.898, 6.024, 13.76], [0.38, 1.025, 20.286], [9.09, 9.187, 23.446], [0.339, 8.039, 23.869], [0.34, 10.482, 23.82], [4.034, 9.229, 19.98], [2.216, 5.257, 19.702], [6.873, 4.021, 19.232], [1.502, 3.862, 18.483], [2.128, 6.384, 17.967], [9.486, 0.604, 18.19], [8.638, 5.907, 17.706], [0.338, 5.232, 23.818], [2.089, 3.937, 23.444], [5.349, 2.983, 19.918], [4.044, 4.146, 19.017], [7.335, 3.587, 16.672], [7.339, 10.48, 23.82], [7.463, 9.302, 19.709], [9.375, 3.26, 19.328], [9.09, 5.191, 21.86], [2.034, 1.076, 18.221], [2.09, 10.44, 21.863], [5.589, 5.191, 21.862], [5.589, 2.466, 22.057], [7.176, 1.356, 20.282], [5.589, 3.938, 23.445], [7.338, 6.602, 22.344], [5.396, 3.707, 15.096], [2.212, 6.512, 13.932], [9.3, 8.557, 18.18], [2.089, 2.465, 22.055], [7.667, 8.543, 16.192], [3.839, 2.79, 23.871], [3.838, 1.351, 22.346], [5.704, 10.411, 19.642], [7.339, 8.039, 23.872], [2.088, 5.191, 21.861], [2.089, 9.187, 23.445], [0.686, 8.988, 19.753], [3.972, 1.306, 20.295], [0.338, 6.601, 22.343], [5.59, 9.187, 23.446], [0.337, 1.351, 22.345], [2.088, 7.717, 22.053], [3.839, 10.481, 23.821], [2.504, 8.948, 18.011], [0.279, 6.05, 20.006], [0.79, 7.928, 17.927], [7.539, 6.648, 20.072], [7.338, 1.351, 22.346], [3.838, 6.602, 22.344], [4.061, 7.755, 18.518], [1.702, 8.751, 14.046], [5.381, 4.53, 17.202], [3.672, 6.605, 20.149], [7.665, 8.874, 12.796], [7.78, 2.161, 18.164], [7.764, 0.857, 16.347], [5.634, 9.013, 18.085], [0.884, 4.762, 13.195], [7.366, 7.756, 10.957], [3.172, 9.451, 12.588], [6.905, 1.99, 14.716], [3.938, 8.001, 15.18], [5.842, 0.267, 14.321], [6.068, 8.811, 14.626], [0.057, 5.485, 15.451], [2.34, 3.948, 11.804], [10.308, 0.749, 15.253], [0.459, 8.693, 16.126], [5.634, 6.543, 17.741], [1.625, 4.537, 16.442]]}, "structure_after_r2SCAN": {"cell_angstrom": [10.5, 10.5, 29.0], "elements": "O Si Si O O O Si O O O O Si O Si Si O Si Si O O O Si Si O O O O O O O O O Si O O O Si Si O O O Si O O O O Si O Si O Si O O O O Si O O Si Si O O Si Si O O Si O Si O O O Hf O O Hf O O Hf O O O Hf Hf Hf O O Hf O O Hf O O Hf O O O Hf O O O O O O Hf Hf O O O O O O O O O O O Hf Hf O O O O O O Hf Hf O O Hf O O Hf Hf Hf O O O O Hf O Hf Hf Hf Dy Lu O O Lu O O Dy Lu O Dy O O Dy O O O O O Lu", "tags": "11011110011110101111101110110111100101000000001100000110011111001001000012212211222112212211122211111112211121121222122111212212221122222111122111111111111111111111", "positions_angstrom": [[1.495, 2.572, 9.525], [1.782, 8.143, 9.293], [0.545, 3.571, 8.728], [0.51, 2.479, 12.001], [10.522, 4.726, 9.746], [8.666, 3.45, 11.591], [6.156, 4.826, 13.82], [4.433, 6.752, 5.141], [5.133, 9.379, 5.637], [8.99, 9.506, 10.674], [4.873, 5.512, 9.364], [10.222, 6.18, 10.391], [8.79, 0.938, 12.532], [8.955, 9.348, 6.777], [10.766, 2.324, 14.928], [5.259, 4.156, 5.197], [3.942, 6.505, 14.659], [9.006, 9.785, 12.362], [9.504, 3.131, 14.23], [4.776, 0.039, 10.424], [7.249, 5.862, 11.644], [8.358, 6.497, 8.031], [3.342, 10.229, 11.148], [6.37, 3.737, 12.578], [3.879, 5.302, 15.758], [4.256, 7.725, 7.578], [8.773, 6.593, 9.614], [10.242, 6.03, 11.965], [6.817, 6.023, 7.954], [10.522, 2.918, 16.475], [7.573, 5.44, 14.385], [10.333, 9.255, 13.052], [5.871, 10.194, 9.284], [9.848, 2.943, 7.753], [9.446, 10.3, 7.991], [6.27, 8.65, 9.49], [4.066, 5.213, 5.575], [1.938, 2.568, 11.11], [5.896, 3.523, 7.607], [5.955, 1.586, 5.681], [10.474, 4.151, 5.464], [6.244, 3.152, 6.061], [1.408, 8.662, 7.814], [2.59, 8.597, 5.574], [10.284, 9.016, 5.852], [8.441, 7.936, 7.351], [7.313, 4.307, 11.367], [9.607, 1.442, 10.104], [6.064, 0.06, 6.295], [7.864, 3.404, 5.874], [1.165, 8.214, 6.281], [2.559, 4.74, 5.127], [1.379, 4.453, 7.63], [7.265, 0.55, 9.486], [2.698, 1.193, 11.356], [1.242, 4.994, 6.079], [0.971, 6.608, 6.11], [2.635, 6.756, 9.268], [9.502, 2.097, 11.585], [8.83, 0.18, 9.469], [1.653, 3.094, 14.534], [6.939, 3.983, 9.834], [9.262, 3.897, 6.539], [3.867, 6.323, 8.368], [2.457, 9.363, 10.066], [5.434, 0.229, 7.795], [4.122, 8.143, 5.98], [0.48, 7.562, 10.029], [6.134, 4.733, 8.668], [9.126, 5.378, 7.181], [7.634, 10.082, 6.138], [3.843, 5.244, 7.174], [2.672, 10.259, 19.319], [5.974, 7.655, 21.679], [5.973, 10.379, 21.485], [9.564, 9.845, 16.094], [9.474, 7.655, 21.677], [7.726, 5.169, 23.44], [9.2, 5.076, 19.283], [6.014, 1.646, 17.996], [9.476, 10.378, 21.486], [0.723, 2.728, 23.49], [9.474, 3.876, 23.067], [0.809, 2.112, 18.223], [9.717, 9.891, 19.493], [4.223, 5.17, 23.44], [9.472, 2.404, 21.677], [9.023, 4.79, 15.55], [4.223, 7.978, 23.492], [7.724, 2.727, 23.495], [7.692, 7.639, 17.9], [5.141, 6.084, 13.615], [0.738, 0.964, 19.918], [9.475, 9.125, 23.069], [0.725, 7.977, 23.492], [0.725, 10.42, 23.442], [4.424, 9.18, 19.497], [2.649, 5.208, 19.361], [7.248, 3.973, 18.868], [1.864, 3.783, 18.215], [2.478, 6.304, 17.624], [9.828, 0.536, 17.818], [8.99, 5.847, 17.386], [0.723, 5.17, 23.44], [2.475, 3.875, 23.067], [5.754, 2.924, 19.581], [4.413, 4.087, 18.728], [7.679, 3.5, 16.304], [7.724, 10.418, 23.442], [7.751, 9.246, 19.314], [9.715, 3.178, 18.98], [9.476, 5.129, 21.483], [2.393, 1.01, 17.864], [2.475, 10.378, 21.485], [5.975, 5.129, 21.484], [5.975, 2.404, 21.68], [7.539, 1.305, 19.894], [5.975, 3.876, 23.067], [7.724, 6.54, 21.966], [5.642, 3.721, 14.881], [2.52, 6.633, 13.849], [9.641, 8.481, 17.937], [2.475, 2.404, 21.677], [8.109, 8.416, 15.944], [4.224, 2.728, 23.493], [4.224, 1.289, 21.968], [6.042, 10.38, 19.203], [7.725, 7.977, 23.494], [2.473, 5.129, 21.484], [2.474, 9.125, 23.068], [1.005, 8.939, 19.51], [4.365, 1.242, 19.919], [0.723, 6.539, 21.966], [5.975, 9.126, 23.069], [0.723, 1.289, 21.967], [2.474, 7.656, 21.676], [4.224, 10.419, 23.443], [2.734, 8.874, 17.724], [0.655, 6.062, 19.616], [1.072, 7.783, 17.768], [7.92, 6.574, 19.748], [7.723, 1.29, 21.968], [4.224, 6.54, 21.966], [4.384, 7.724, 17.993], [1.752, 8.784, 13.91], [5.738, 4.467, 16.921], [4.056, 6.6, 19.72], [7.661, 9.0, 12.812], [8.163, 2.084, 17.756], [8.074, 0.692, 15.892], [5.962, 9.052, 17.524], [1.187, 4.838, 13.05], [7.352, 7.805, 11.02], [3.28, 9.44, 12.539], [7.113, 2.025, 14.379], [4.298, 7.904, 15.421], [5.792, 0.489, 14.324], [6.224, 9.157, 15.016], [0.389, 5.466, 15.206], [2.536, 3.936, 11.635], [10.761, 0.717, 14.986], [0.77, 8.596, 15.934], [6.015, 6.498, 17.417], [1.96, 4.5, 16.202]]}, "notes_on_the_results": {"known_limit": "Where our DFT code holds a lanthanide's 4f shell in the core, it uses pslibrary's PAW files with an added f projector. That projector was set by agreement with VASP, so a repeat in VASP isn't wholly independent. "}, "run_times": ["melt and quench of 2 cells with the learned potential PET-MAD, 64 runs (164 atoms): 3,044 to 5,144 s each on 4 vCPUs (AMD EPYC).", "r²SCAN relaxation in our DFT code, 128 runs (164 atoms): 127 to 1,263 s each on 16 vCPUs (AMD EPYC, Intel Xeon).", "HSE06 single point in our DFT code, 4 runs (164 atoms): 567 to 900 s each on 16 vCPUs (AMD EPYC)."]}